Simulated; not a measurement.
{"formula": "LiAcPt2Ge2", "space_group": "P-3m1", "property": "optical response and colour of a metal", "method": {"name": "r²SCAN", "program": "dft", "known_error": "In our tests on 21 metals, its reflectance near 633 nm missed the measured one by 4 percentage points in the median, but by 19 to 28 in copper, TiN and AuAl₂, and in an earlier test by 38 in VN."}, "notes": ["The spectrum is that of independent particles, without local fields or spin–orbit coupling. The free electrons' damping isn't calculated, but taken as 0.1 eV. The transitions between bands are smeared by 0.1 eV, and their lifetimes, which would smooth peaks and dips, are left out.", "A reflectance is a flat surface's at normal incidence, and the colour is that of its mirror reflection in daylight. They and ε are means over polarisations. The film is free-standing and has that mean ε, and the sunlight is AM1.5G. The sphere is far smaller than the wavelength, and a value for a range is a mean over photon energy. The dip is the lowest clear local minimum from 390 to 750 nm, and its place is only rough.", "The lowest plasmon is taken as the first energy at which ε₁ rises through zero with an ε₂ under 2, or under 5 if that zero is sharp. The strongest peak of energy loss can lie far higher. Over 8 eV ε₁ often grazes zero, so the plasmon can be many eV wide, and another zero could have counted. Its energy hasn't been tested against measurement."], "values": {"unscreened_plasma_energy_of_free_electrons_eV": 5.21, "least_unscreened_plasma_energy_over_polarisations_eV": 2.39, "polarisation_of_plasmon_and_onset": "across c", "lowest_plasmon_eV": 13.65, "interband_onset_eV": null, "reflectance_percent": {"450 nm": 38, "550 nm": 53, "633 nm": 59, "650 nm": 59}, "permittivity_at_633_nm": {"ε1": -3.0, "ε2": 14}, "dip_in_reflectance": {"wavelength_nm": 410, "reflectance_percent": 33}, "interband_ε2": {"0.5 eV": 32, "0.75 eV": 21, "1 eV": 23, "1.25 eV": 16, "1.5 eV": 12, "2 eV": 14, "3 eV": 7.3, "5 eV": 8.0}, "plasmonic_quality_−ε1/ε2_at_633_nm": 0.21, "colour_CIELAB": {"L*": 77, "a*": 1, "b*": 15, "C*": 15}, "sunlight_absorbed_by_an_opaque_piece_percent": 42, "daylight_through_a_10_nm_film_percent": 36, "width_of_hyperbolic_range_eV": 0.0, "absorption_of_a_small_sphere_in_water_um2_per_um3": {"400 to 700 nm": 25, "700 to 1350 nm": 5.9}, "mean_interband_ε2_from_800_to_2500_nm": 20}, "structure": {"cell": {"a": 4.364, "c": 7.187}, "sites": [["Li", "1a", 0, 0, 0], ["Ac", "1b", 0, 0, 0.5], ["Pt", "2d", "1/3", "2/3", 0.1877], ["Ge", "2d", "1/3", "2/3", 0.8228]], "relaxed_in": "r²SCAN", "starting_structure": "a calculated one from the Alexandria database"}, "ground_state": {"method": "r²SCAN", "program": "dft", "energy_above_hull_meV_per_atom": 9, "magnetic_order": "none"}, "notes_on_the_results": {"notes": ["The free electrons' plasma energy is 5.21 eV (6.1 across c and 2.4 along c). The plasmon is given for light polarised across c, where the crystal conducts best. That polarisation's ε₁ first rises through zero at 2.77 eV, but with an ε₂ of 6.2 that is too damped to count as a plasmon. The lowest zero that is sharp, or has little loss, is the plasmon at 13.65 eV.", "Up to 8 eV, the mean ε₂ of the transitions between bands has a local peak of 9.4 at 3.7 eV. For light polarised across c, the ε₂ of the transitions between bands is already over 1 at 0.3 eV, the lowest energy that is looked at, so no onset is given. A clear window, in which it stays under 1 just above the plasmon, is looked for only where the plasmon lies under 5 eV.", "At 633 nm, by axis, ε is −7.9 + 11i across c and 7.0 + 22i along c. Depending on the polarisation, it reflects 63% across c and 51% along c, a contrast of 12 points.", "Between 0.5 and 5 eV, a small sphere of it in water absorbs with its most prominent peak at 2.74 eV, where its cross-section for each volume is 33 μm² per μm³ and ε is −0.32 + 6.4i for the polarisation that absorbs most. By 5 eV that cross-section has risen further, to 50. The sphere's plasmon needs ε₁ near −3.5 and a small ε₂.", "From 0.55 eV to 2.36 eV, ε₁ is negative for one polarisation and positive for another, and that is the widest of several such stretches. But to count as hyperbolic it has to be larger in size than ε₂ in both, and no such range is 0.05 eV wide. Within that stretch it comes nearest at 1.55 eV, where ε is −9.4 + 12i across c and 13 + 17i along c."]}, "run_times": {"this_property": ["r²SCAN single point with independent-particle optics (6 atoms, 600 k-points, 57 empty bands, k·p interpolation between the k-points): 29 min on 4 vCPUs (Intel Xeon)."]}}